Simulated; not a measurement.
{"formula": "ZnHfN2", "space_group": "P3m1", "property": "band gap", "method": {"name": "HSE06, without phonons or spin–orbit coupling, but for the values that name the coupling", "program": "dft", "known_error": "In our tests on 150 semiconductors to which it gave 1 to 4 eV, HSE06 missed the measured gap by 0.3 eV on average, and was up to about 1 eV too narrow in ionic ones."}, "notes": ["HSE06's band edges were sought on its k-mesh, at points where the ground state's bands lie at or near their edges, and where its own levels pointed to a narrower gap. So a place that symmetry doesn't fix is usually taken from those bands, and is only rough.", "The change that spin–orbit coupling makes to the gap is from HSE06 made self-consistent with it.", "In our tests on 16 gaps under 4 eV, HSE06 with the coupling was 0.2 eV narrower than measured on average, and it can be 1 eV narrower in an ionic crystal.", "Coordinates of k are in the reciprocal axes of the conventional cell."], "caution": "The crystal's structure or ground state is in some doubt; see the notes after the results.", "structure": {"cell": {"a": 3.246, "c": 5.281}, "sites": [["Zn", "1a", 0, 0, 0], ["Hf", "1b", "1/3", "2/3", 0.4493], ["N", "1a", 0, 0, 0.6345], ["N", "1c", "2/3", "1/3", 0.1946]], "relaxed_in": "r²SCAN", "starting_structure": "a calculated one from the Materials Project"}, "values": {"band_gap_eV": 3.36, "gap_type": "indirect", "valence_top_at": "Γ", "conduction_bottom_at": "near k = (0, 0.38, 0.38)", "least_direct_gap_eV": 3.73, "least_direct_gap_at": "Γ", "band_gap_with_spin_orbit_eV": 3.3, "least_direct_gap_with_spin_orbit_eV": 3.68}, "ground_state": {"method": "r²SCAN", "program": "dft", "energy_above_hull_meV_per_atom": 0, "band_gap_eV": 2.64, "band_gap_with_spin_orbit_eV": 2.6, "magnetic_order": "none"}, "notes_on_the_results": {"notes": ["The remaining notes are on the crystal's structure and ground state.", "Learned potentials relaxed some other structures of this formula and put them higher, and DFT didn't calculate them, so one may still be lower."]}, "run_times": {"this_property": ["HSE06 single point with band energies, 3 runs (4 atoms, bands at 1 k-point): from 7 s (100 k-points) to 23 s (240 k-points) on 16 vCPUs, summing to 40 s.", "HSE06+SOC single point with band energies (4 atoms, 100 k-points, bands at 1 k-point): 28 s on 16 vCPUs (AMD EPYC).", "Together these used 18 vCPU-minutes."]}}